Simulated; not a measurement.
{"material": "amorphous SiO₂/largely crystalline HfO₂ with an oxide layer of 75% V and 25% Dy", "family": "dipole layers between amorphous silica and largely crystalline hafnia", "design": {"dopant": "V", "codopant": "Dy", "share": 25}, "added_cations_1e14_per_cm2": {"Dy": 1.81, "V": 5.44}, "method": "Learned potentials made this structure. NEP89 quenched the two films, and PET-MAD relaxed them, and then, with every mass set to 25 u, melted the middle of the stack at 5000 K, held it at 3200 K for 4.5 ps, cooled it to 1400 K in 9 ps and then to 100 K, and relaxed it. r²SCAN in our DFT code at 500 eV (PAW, Γ point, dipole correction) then relaxed it for up to 12 steps, towards 0.12 eV/Å. Atoms tagged 0 stayed where the potentials put them, and those tagged 2 moved as one body. The undoped stacks' and crystalline oxides' values were calculated beforehand in our DFT code, with the same PAW files. A threshold shift is the vacuum step of a blank, which is the same stack with a layer of HfO₂, less this stack's. The learned potential is poor for open 4f shells, so it melted Y in place of Dy, and only the DFT relaxation tells the two apart. There Dy is trivalent, with its 4f electrons held in the core, so their levels are left out of the gap.", "check_against_measurements": "This method missed its check: for six elements, differences between mean shifts were 0.32 V off, where 0.25 was allowed and predicting no change gives 0.44. That supports a large change's direction, and not its size. The other quantities are unchecked. Measured with Dy alone, in other stacks: about −0.25 V from a 1 nm cap, of which an unknown share reached the interface (Van Elshocht et al., Journal of Vacuum Science and Technology B 27, 209, 2009). No measured shift was compared for V.", "limits": "There is no silicon channel, gate metal or fixed charge, and the layer was put at the interface by hand. The potentials have no explicit long-range electrostatics. PET-MAD's energies favour large dipoles more than r²SCAN's do, so it probably exaggerates differences between layers. The slab's free faces can set its gap. The melt's height is fixed by an assumed volume for each oxide, which the added thickness mostly repeats.", "note": "This is one small glass. Its step scatters from glass to glass by 0.6 to 1.2 V, depending on the layer, so only the mean of many is a prediction. A state's shares are as our DFT code divides it among the atoms, and another division would give other shares.", "caution": "Some of these results are doubtful; see the notes after them.", "zero_of_the_shifts": "The blank only adds HfO₂ to HfO₂, which should shift nothing, yet its vacuum step lies 0.26 ± 0.05 V from that of the stack with no layer, for an unknown cause. So the zero of these shifts is unsure by about that much, and those from the blank were mostly more negative than the measured ones. This layer's mean shift is negative from the blank and positive from the stack with no layer, so the calculation doesn't show which way it moves a threshold.", "threshold_shift_of_all_cells_V": {"mean": -0.246, "standard_error": 0.07, "cells": 124, "mean_from_the_stack_with_no_layer": 0.017}, "r2SCAN": {"vacuum_step_hafnia_less_silica_eV": -1.099, "slab_gap_eV": 1.983, "highest_filled_state_shares": {"O": 0.95, "Si": 0.0, "Hf": 0.04, "Dy": 0.0, "V": 0.01}, "lowest_empty_state_shares": {"O": 0.27, "Si": 0.0, "Hf": 0.03, "Dy": 0.0, "V": 0.7}, "threshold_shift_V": -0.177, "largest_force_left_eV_per_angstrom": 0.098, "dopants": {"Dy": {"effective_coordination_number": 5.16, "oxygen_bond_angstrom": 2.233, "share_of_its_oxygens_on_Si": 0.36, "share_of_its_oxygens_on_Hf": 0.64}, "V": {"effective_coordination_number": 3.91, "oxygen_bond_angstrom": 1.71, "share_of_its_oxygens_on_Si": 0.22, "share_of_its_oxygens_on_Hf": 0.65}}, "Si_O_Si_bridges": 42, "oxygens_on_one_Si": 12, "O_O_bonds": 0}, "structure_from_the_learned_potentials": {"cell_angstrom": [10.5, 10.5, 30.0], "elements": "O O O O O O Si O Si Si Si O O O O O Si Si Si O O O O O O Si Si Si O O O Si O O O O Si O O O O Si O O O O Si Si O O Si Si O O Si O O O O O Si Si Si Si O O O Si O O O Si O O Hf O O Hf Hf Hf O O O Hf O O O O Hf O O O Hf O O Hf O O O O Hf O Hf O O Hf O O O O O O Hf Hf Hf O Hf Hf O O O Hf Hf O Hf O O O Hf O Hf O O O O O O O O Hf Hf O O Hf Dy Dy O V O O O V V O O O O O O O O O O V V V O O O O", "tags": "01000110010010111010110110011101111010000110111101110000110000011010101022221112112112212212212122211122122221112211111112221112121121212122221111111111111111111111111111", "positions_angstrom": [[2.609, 7.785, 8.344], [7.785, 6.914, 9.785], [5.663, 5.964, 8.561], [4.306, 8.141, 6.396], [8.296, 1.01, 6.233], [7.796, 5.663, 12.159], [8.996, 2.335, 11.1], [8.242, 5.737, 7.556], [5.286, 4.387, 8.495], [10.497, 2.99, 13.616], [10.488, 8.053, 6.51], [6.395, 3.799, 7.486], [1.287, 3.513, 12.73], [2.153, 3.563, 5.776], [5.411, 3.838, 10.025], [1.188, 9.808, 9.564], [1.516, 4.847, 11.855], [8.825, 5.439, 6.07], [1.27, 8.226, 9.18], [3.838, 4.085, 7.833], [5.004, 3.174, 15.34], [0.384, 5.895, 12.437], [0.274, 1.742, 6.066], [7.415, 2.25, 10.826], [5.432, 9.894, 14.759], [6.728, 1.001, 6.563], [0.624, 3.317, 6.31], [4.113, 9.534, 13.791], [2.96, 5.578, 12.088], [9.756, 0.888, 10.845], [6.477, 1.127, 8.191], [5.719, 0.257, 9.331], [0.198, 1.546, 14.201], [6.626, 9.806, 10.298], [5.616, 2.918, 12.606], [6.797, 8.0, 7.58], [0.65, 3.402, 9.428], [1.538, 8.068, 5.992], [9.853, 0.628, 8.26], [2.889, 5.972, 6.321], [6.051, 10.086, 6.139], [0.283, 7.5, 12.008], [1.291, 1.913, 9.583], [4.785, 4.361, 5.416], [6.661, 7.854, 12.07], [1.46, 4.518, 10.271], [6.121, 3.044, 14.173], [0.279, 0.636, 9.587], [9.567, 6.902, 5.772], [9.634, 3.364, 10.01], [6.298, 9.432, 11.825], [7.914, 7.031, 11.35], [9.976, 4.324, 5.74], [4.895, 9.647, 8.461], [7.15, 6.618, 8.373], [6.222, 2.207, 5.579], [0.692, 8.308, 13.305], [1.178, 7.523, 10.633], [7.487, 4.775, 5.307], [0.604, 3.731, 7.865], [3.409, 4.463, 6.299], [5.507, 8.925, 7.142], [6.265, 3.812, 5.865], [5.852, 2.616, 11.0], [4.775, 9.729, 12.286], [0.049, 7.833, 8.162], [9.226, 2.918, 12.582], [2.859, 7.511, 6.761], [10.227, 4.103, 14.809], [9.984, 9.557, 6.161], [7.354, 10.25, 12.755], [9.77, 0.587, 6.654], [8.868, 3.622, 22.679], [1.875, 8.873, 22.686], [7.118, 10.286, 23.164], [3.618, 1.227, 24.693], [0.181, 9.569, 21.047], [7.315, 6.047, 19.283], [5.448, 4.014, 17.102], [5.37, 2.374, 24.267], [10.396, 2.117, 21.017], [7.126, 4.981, 17.289], [3.623, 8.918, 24.644], [1.724, 2.864, 20.557], [3.635, 9.995, 21.066], [1.871, 6.151, 22.876], [7.121, 6.477, 24.688], [10.485, 4.728, 20.954], [7.119, 5.036, 23.163], [1.87, 3.623, 22.682], [1.882, 4.392, 19.183], [5.373, 3.62, 22.68], [3.619, 10.286, 23.168], [7.119, 4.791, 20.957], [8.869, 8.87, 22.682], [0.247, 6.126, 15.152], [0.121, 6.477, 24.69], [5.368, 0.899, 22.879], [7.12, 1.228, 24.689], [1.55, 6.932, 20.248], [0.205, 5.768, 19.131], [9.661, 2.407, 18.343], [8.869, 2.374, 24.264], [3.621, 3.668, 24.638], [3.729, 4.975, 21.117], [1.872, 7.622, 24.268], [1.87, 0.9, 22.878], [0.119, 1.228, 24.691], [3.622, 6.475, 24.689], [6.99, 2.29, 20.085], [8.327, 9.926, 15.264], [2.311, 5.766, 14.716], [0.12, 10.287, 23.167], [3.62, 5.036, 23.162], [8.792, 8.972, 20.477], [4.493, 5.795, 16.735], [5.166, 3.533, 20.61], [7.176, 6.062, 14.0], [7.064, 2.173, 17.281], [6.918, 7.678, 20.444], [5.805, 10.417, 18.847], [5.371, 7.623, 24.264], [1.87, 2.373, 24.266], [0.119, 8.919, 24.642], [3.33, 5.959, 19.458], [8.89, 4.668, 19.012], [9.197, 7.184, 19.448], [8.87, 0.898, 22.876], [2.008, 8.875, 20.549], [5.368, 8.871, 22.679], [5.449, 9.117, 20.494], [5.21, 5.019, 19.094], [5.371, 6.148, 22.874], [0.346, 0.435, 16.82], [7.117, 8.919, 24.639], [3.852, 8.466, 16.704], [7.12, 3.67, 24.64], [1.473, 1.278, 19.209], [0.117, 3.67, 24.637], [0.12, 5.038, 23.164], [8.87, 7.623, 24.267], [8.871, 6.15, 22.876], [6.238, 7.405, 15.303], [8.956, 3.319, 20.588], [0.696, 10.08, 14.671], [8.917, 3.784, 16.77], [7.043, 1.74, 14.554], [5.258, 7.339, 16.657], [1.722, 9.137, 18.491], [8.921, 6.629, 14.693], [3.798, 7.906, 13.774], [10.498, 0.876, 18.372], [6.305, 1.538, 18.653], [6.244, 7.456, 17.992], [3.99, 7.794, 19.833], [9.264, 10.263, 19.007], [7.184, 10.111, 21.086], [7.236, 4.188, 14.582], [5.053, 5.539, 13.816], [5.043, 1.324, 10.369], [9.261, 7.867, 11.604], [0.991, 8.09, 15.979], [2.094, 6.589, 17.822], [7.069, 0.018, 14.458], [2.18, 8.153, 17.204], [3.536, 6.205, 13.628], [10.343, 5.538, 17.022], [2.808, 10.298, 14.207], [3.63, 2.367, 20.839], [4.901, 2.567, 18.537]]}, "structure_after_r2SCAN": {"cell_angstrom": [10.5, 10.5, 30.0], "elements": "O O O O O O Si O Si Si Si O O O O O Si Si Si O O O O O O Si Si Si O O O Si O O O O Si O O O O Si O O O O Si Si O O Si Si O O Si O O O O O Si Si Si Si O O O Si O O O Si O O Hf O O Hf Hf Hf O O O Hf O O O O Hf O O O Hf O O Hf O O O O Hf O Hf O O Hf O O O O O O Hf Hf Hf O Hf Hf O O O Hf Hf O Hf O O O Hf O Hf O O O O O O O O Hf Hf O O Hf Dy Dy O V O O O V V O O O O O O O O O O V V V O O O O", "tags": "01000110010010111010110110011101111010000110111101110000110000011010101022221112112112212212212122211122122221112211111112221112121121212122221111111111111111111111111111", "positions_angstrom": [[2.609, 7.785, 8.344], [7.907, 6.785, 9.753], [5.663, 5.964, 8.561], [4.306, 8.141, 6.396], [8.296, 1.01, 6.233], [7.801, 5.388, 12.129], [9.071, 2.282, 11.115], [8.242, 5.737, 7.556], [5.286, 4.387, 8.495], [10.814, 2.664, 13.498], [10.488, 8.053, 6.51], [6.395, 3.799, 7.486], [1.542, 3.277, 12.591], [2.153, 3.563, 5.776], [5.459, 3.792, 10.008], [1.178, 9.742, 9.603], [1.791, 4.657, 11.8], [8.825, 5.439, 6.07], [1.268, 8.175, 9.181], [3.838, 4.085, 7.833], [5.181, 2.716, 15.357], [0.741, 5.726, 12.494], [0.274, 1.742, 6.066], [7.484, 2.238, 10.874], [5.891, 9.355, 14.772], [6.728, 1.001, 6.563], [0.624, 3.317, 6.31], [4.504, 9.205, 13.847], [3.295, 5.264, 12.001], [9.776, 0.828, 10.822], [6.477, 1.127, 8.191], [5.757, 0.226, 9.327], [0.564, 1.18, 13.933], [6.733, 9.8, 10.248], [5.635, 2.786, 12.585], [6.797, 8.0, 7.58], [0.706, 3.352, 9.412], [1.538, 8.068, 5.992], [9.853, 0.628, 8.26], [2.889, 5.972, 6.321], [6.051, 10.086, 6.139], [0.415, 7.292, 11.999], [1.32, 1.85, 9.542], [4.785, 4.361, 5.416], [6.648, 7.632, 11.828], [1.597, 4.436, 10.214], [6.204, 2.65, 14.114], [0.296, 0.583, 9.574], [9.567, 6.902, 5.772], [9.713, 3.339, 10.054], [6.494, 9.241, 11.734], [7.949, 6.772, 11.336], [9.976, 4.324, 5.74], [4.895, 9.647, 8.461], [7.15, 6.618, 8.373], [6.222, 2.207, 5.579], [0.911, 8.252, 13.138], [1.184, 7.358, 10.562], [7.487, 4.775, 5.307], [0.604, 3.731, 7.865], [3.409, 4.463, 6.299], [5.507, 8.925, 7.142], [6.265, 3.812, 5.865], [5.902, 2.564, 10.979], [5.062, 9.666, 12.362], [0.049, 7.833, 8.162], [9.431, 2.769, 12.612], [2.859, 7.511, 6.761], [10.643, 3.657, 14.8], [9.984, 9.557, 6.161], [7.741, 9.738, 12.675], [9.77, 0.587, 6.654], [9.52, 2.988, 22.555], [2.527, 8.24, 22.562], [7.77, 9.653, 23.04], [4.27, 0.594, 24.569], [0.837, 8.972, 20.931], [7.939, 5.457, 19.214], [6.111, 3.484, 16.978], [6.022, 1.74, 24.143], [11.07, 1.522, 20.938], [7.777, 4.543, 17.192], [4.276, 8.285, 24.52], [2.356, 2.335, 20.448], [4.304, 9.371, 20.936], [2.523, 5.518, 22.752], [7.773, 5.844, 24.564], [11.171, 4.092, 20.832], [7.772, 4.403, 23.039], [2.523, 2.99, 22.558], [2.522, 3.83, 19.008], [6.025, 2.986, 22.556], [4.271, 9.652, 23.044], [7.776, 4.158, 20.86], [9.522, 8.237, 22.558], [0.676, 5.673, 15.152], [0.774, 5.844, 24.567], [6.021, 0.266, 22.755], [7.772, 0.595, 24.565], [2.217, 6.325, 20.134], [0.84, 5.213, 19.056], [10.16, 1.828, 18.419], [9.521, 1.741, 24.14], [4.273, 3.035, 24.514], [4.361, 4.391, 20.951], [2.524, 6.989, 24.144], [2.522, 0.267, 22.754], [0.772, 0.595, 24.567], [4.274, 5.842, 24.565], [7.588, 1.685, 19.923], [8.76, 9.751, 15.191], [2.717, 5.432, 14.646], [0.772, 9.654, 23.043], [4.272, 4.403, 23.038], [9.443, 8.367, 20.382], [5.023, 5.304, 16.89], [5.79, 2.922, 20.501], [7.579, 5.548, 14.078], [7.63, 1.754, 17.083], [7.559, 7.051, 20.405], [6.457, 9.868, 18.675], [6.023, 6.99, 24.14], [2.522, 1.74, 24.142], [0.771, 8.286, 24.518], [3.99, 5.348, 19.237], [9.519, 4.104, 18.944], [9.835, 6.608, 19.368], [9.522, 0.264, 22.752], [2.669, 8.254, 20.441], [6.02, 8.238, 22.556], [6.099, 8.499, 20.347], [5.914, 4.387, 18.994], [6.023, 5.515, 22.75], [0.842, 0.076, 16.741], [7.77, 8.286, 24.515], [4.354, 7.927, 16.651], [7.772, 3.037, 24.516], [2.093, 0.753, 19.073], [0.769, 3.037, 24.514], [0.772, 4.405, 23.04], [9.523, 6.99, 24.143], [9.523, 5.516, 22.753], [6.705, 6.916, 15.303], [9.599, 2.692, 20.464], [1.1, 9.785, 14.637], [9.513, 3.225, 16.804], [7.09, 1.293, 14.227], [5.781, 6.854, 16.703], [2.227, 8.613, 18.409], [9.349, 6.121, 14.659], [4.148, 7.602, 13.63], [11.083, 0.331, 18.35], [6.906, 0.989, 18.471], [6.827, 7.002, 17.991], [4.612, 7.19, 19.678], [9.893, 9.642, 18.893], [7.818, 9.504, 20.945], [7.378, 3.692, 14.685], [5.377, 5.214, 13.84], [5.086, 1.274, 10.372], [9.331, 7.476, 11.754], [1.421, 7.638, 15.88], [2.609, 6.104, 17.695], [7.437, -0.388, 14.345], [2.649, 7.665, 17.085], [3.905, 5.894, 13.534], [10.885, 5.028, 16.986], [3.244, 9.931, 14.438], [4.25, 1.772, 20.703], [5.502, 1.98, 18.378]]}, "notes_on_the_results": {"known_limit": "Where our DFT code holds a lanthanide's 4f shell in the core, it uses pslibrary's PAW files with an added f projector. That projector was set by agreement with VASP, so a repeat in VASP isn't wholly independent. "}, "run_times": ["melt and quench of 2 cells with the learned potential PET-MAD, 64 runs (170 atoms): 2,067 to 5,485 s each on 4 vCPUs (AMD EPYC, Intel Xeon).", "r²SCAN relaxation in our DFT code, 127 runs (170 atoms): 118 to 1,572 s each on 16 vCPUs (AMD EPYC, Intel Xeon).", "HSE06 single point in our DFT code, 4 runs (170 atoms): 917 to 1,765 s each on 16 vCPUs (AMD EPYC, Intel Xeon)."]}